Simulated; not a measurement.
{"formula": "Rb2ZrF6", "space_group": "P-3m1", "property": "the optical frequencies, with the atoms that move in each", "method": {"name": "lattice dynamics at Γ, starting from the crystal as relaxed in r²SCAN+D3", "program": "our DFT code", "run_in": "r²SCAN+D3", "as_run": ["Our DFT code calculated the vibrations at Γ by perturbation theory in r²SCAN+D3, for the relaxed crystal."], "in_general": "The harmonic frequencies at the zone centre of the primitive cell are calculated in the ground state's own method and magnetic order, for a metal or an insulator. They leave out the longitudinal shift, anharmonicity and the rest of the zone, so they can't show that a crystal is stable. Against 15 or more crystals' measurements, r²SCAN's and HSE06's highest frequency was typically 2 or 3% off, more if soft. Our DFT code gives the force constants, or VASP the forces on displaced atoms, from which our own scripts take them. The scripts impose the crystal's symmetry and the acoustic sum rule, and find the modes."}, "notes": ["Our DFT code calculated the vibrations at Γ by perturbation theory in r²SCAN+D3, for the relaxed crystal."], "values": {"lowest_optical_vibration_at_Γ_in_cm⁻¹": 50, "highest_vibration_at_Γ_without_the_longitudinal_shift_in_cm⁻¹": 581}, "structure": {"cell": {"a": 6.087, "c": 4.728}, "sites": [["Rb", "2d", "1/3", "2/3", 0.2994], ["Zr", "1a", 0, 0, 0], ["F", "6i", 0.1601, 0.8399, 0.7677]], "relaxed_in": "r²SCAN+D3", "starting_structure": "a measured one from the Crystallography Open Database"}, "notes_on_the_results": {"notes": ["Optical vibrations at Γ in cm⁻¹, each with the element that has the largest share of its kinetic energy: 50 (100% F), 78 (100% Rb), 80 (×2, 78% F), 91 (×2, 78% Rb), 93 (54% Rb), 96 (×2, 53% Rb), 147 (×2, 100% F), 153 (100% F), 160 (65% F), 216 (×2, 64% F), 231 (×2, 100% F), 251 (100% F), 467 (×2, 100% F), 493 (77% F), 503 (×2, 71% F), 581 (100% F). In a polar crystal these are the transverse frequencies.", "Each element's frequency in cm⁻¹, if one of its atoms moved in every primitive cell, all in step, with the other atoms held, as a root mean square over sites and directions: Rb 80, Zr 289 and F 303. The root mean square of all the frequencies at Γ, with the three acoustic ones as zero, is 268 cm⁻¹."]}, "run_times": {"this_calculation": ["Our DFT code, r²SCAN+D3 DFPT Γ-point phonons with their ground state (9 atoms, 80 k-points): 48 s on 16 vCPUs (Intel Xeon)."]}}